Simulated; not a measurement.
{"reaction": "SeMe(OSiMe3) → SeMe + OSiMe3", "what": "Loss of OSiMe3 from methyl(trimethylsiloxo)selenium as a radical, in the gas", "ligands": {"Me": "methyl", "OSiMe3": "trimethylsiloxo"}, "about": "Each species is calculated as one uncharged molecule in vacuum, in its lowest form found, whatever its form in a real solid, liquid or vapour. Molecules are chosen to fill series, and some have never been made.", "series": ["Loss of OSiMe3 from MMe(OSiMe3) as a radical, in the gas", "Loss of X from SeMeX as a radical, in the gas", "Loss of OSiMe3 from Se(OSiMe3)Z as a radical, in the gas"], "method": {"program": "The DFT code, in Gaussian basis sets, with all electrons and scalar relativity (X2C).", "structures": "Shapes, conformers and spins were searched with the learned potential OrbMol-v2. The lowest few of each spin were then relaxed in PBE0-D3(BJ), which also gave the harmonic vibrations. That used x2c-TZVPPall on C and H, and the energies' basis on other atoms.", "energies": "Single points on those structures, each with a search for lower electronic states, in x2c-TZVPPall (quadruple zeta from K on) with added diffuse functions, and with no counterpoise correction. Open shells are unrestricted, and so is a singlet where that lowers it. Each species has the spin that is lowest in ωB97M-V, which is the main method. ωB97M(2) is a double hybrid.", "CCSD(T)": "On restricted Hartree–Fock orbitals, in x2c-TZVPPall, plus MP2's change on going to x2c-QZVPPall with added diffuse functions. Hf to Hg instead have cc-pwCVTZ-PP and cc-pwCVQZ-PP, with core potentials. The valence is correlated, with any shells just under it, and the rest is frozen. It isn't extrapolated to a complete basis.", "thermal_terms": "An ideal gas at 1 bar, of rigid rotors with PBE0-D3(BJ)'s unscaled harmonic vibrations. The entropy of modes under about 100 cm⁻¹ is damped by Grimme's formula. Only one conformer counts, so entropies and free energies of floppy molecules are rough. All the methods share these terms, and the spin–orbit shift.", "charges_and_bond_orders": "Intrinsic charges and spin populations come from the DFT code's own form of intrinsic atomic orbitals, and bond orders are Wiberg–Mayer indices in similar orbitals.", "spin_orbit_coupling": "Only degenerate radicals' first-order lowering is counted, from their PBE0 orbitals, or for a free atom from the DFT code's built-in PBE atom."}, "check_against_measurements": "This reaction counts as unchecked, as the check had too few cases like it. On 36 measured main-group bond enthalpies (nearly all to H, halogens or alkyls, and none of them to Ga or In), ωB97M-V is off by a mean of 10 kJ/mol (3.1%), and passes the marks that were set beforehand.", "check_of_the_search": "Of 139 random reactions that were searched again, with 2.5 times the effort and other random starts, 0 of 263 species and 2 of 32 saddles came out over 4 kJ/mol lower. The largest fall in a barrier was 41 kJ/mol (13%). The reaction enthalpies moved by a mean of 0.1 kJ/mol (0.04%). That leaves out 1 whose repeat hadn't ended.", "products_less_reactants": {"enthalpy_at_298_K_kJ_per_mol": {"ωB97M-V": 269.8, "PBE0-D3(BJ)": 263.5, "r²SCAN-D4": 255.4, "ωB97M(2)": 282.0, "CCSD(T)": 277.8}, "agreement": "The 5 values agree on its sign. They span 27 kJ/mol, or 10% of ωB97M-V's.", "its_parts_kJ_per_mol": {"ωB97M-V electronic energy": 291.5, "spin–orbit shift": -11.1, "PBE0-D3(BJ) zero-point energy": -12.6, "heating to 298 K": 2.0}, "PBE0-D3(BJ)_entropy_at_298_K_J_per_mol_K": 168, "ωB97M-V_Gibbs_energy_at_1_bar_kJ_per_mol": {"298 K": 220, "500 K": 184, "700 K": 149}, "D3(BJ)_dispersion's_part_of_PBE0's_value_kJ_per_mol": 13.6}, "the_broken_bond_in_PBE0-D3(BJ)": {"ligand": "OSiMe3", "distances_Å": {"Se–O": 1.797}, "bond_order": 0.86, "relaxed_force_constant_N_per_m": 350, "ligand's_intrinsic_charge_e": -0.36, "ligand's_Bader_charge_e": -0.5, "electronic_energy_to_part_the_unrelaxed_fragments_kJ_per_mol": 286, "their_relaxation_afterwards_kJ_per_mol": {"the rest": 0, "the ligand": -1}}, "ceilings_on_the_rate": {"method": "A rough ceiling, as no path was searched: the equilibrium constant, times the rate at which the two products would rejoin if every collision of hard spheres 5 Å across did so, and at most kT/h. A barrier to rejoining, a change of spin or the need to line up makes the real rate lower, perhaps by powers of ten. It's the forward rate alone, in the high-pressure limit, so a small molecule at a reactor's pressure can be far slower, and a surface far faster. The rates aren't checked against measurements, and an error of 10 kJ/mol changes one 8-fold at 300 °C. The methods share their entropies, whose error can be tenfold too, and isn't in the spread.", "200 °C": {"log10_of_the_rate_per_s": {"ωB97M-V": -11.1, "PBE0-D3(BJ)": -10.4, "r²SCAN-D4": -9.5, "ωB97M(2)": -12.5, "CCSD(T)": -12.0}, "spread_across_methods_in_powers_of_ten": 2.9, "in_ωB97M-V": {"set_by": "the products' parting", "ΔH_kJ_per_mol": 269, "log10_of_the_prefactor_of_exp(−ΔH/RT)_per_s": 18.5}}, "300 °C": {"log10_of_the_rate_per_s": {"ωB97M-V": -5.9, "PBE0-D3(BJ)": -5.3, "r²SCAN-D4": -4.6, "ωB97M(2)": -7.0, "CCSD(T)": -6.6}, "spread_across_methods_in_powers_of_ten": 2.4, "in_ωB97M-V": {"set_by": "the products' parting", "ΔH_kJ_per_mol": 268, "log10_of_the_prefactor_of_exp(−ΔH/RT)_per_s": 18.5}}, "400 °C": {"log10_of_the_rate_per_s": {"ωB97M-V": -2.2, "PBE0-D3(BJ)": -1.8, "r²SCAN-D4": -1.1, "ωB97M(2)": -3.2, "CCSD(T)": -2.9}, "spread_across_methods_in_powers_of_ten": 2.1, "in_ωB97M-V": {"set_by": "the products' parting", "ΔH_kJ_per_mol": 267, "log10_of_the_prefactor_of_exp(−ΔH/RT)_per_s": 18.5}}}, "species": [{"species": "SeMe(OSiMe3)", "name": "methyl(trimethylsiloxo)selenium", "formula": "C4H12OSeSi", "spin": "singlet", "starts_relaxed": {"by the learned potential": 32, "by DFT, until clearly higher": 1}, "in_PBE0-D3(BJ)": {"bonds_to_the_centre": [{"ligand": "Me", "count": 1, "distances_Å": {"Se–C": 1.93}, "bond_order": 1.01, "relaxed_force_constant_N_per_m": 263, "ligand's_intrinsic_charge_e": -0.07}, {"ligand": "OSiMe3", "count": 1, "distances_Å": {"Se–O": 1.797}, "bond_order": 0.86, "relaxed_force_constant_N_per_m": 350, "ligand's_intrinsic_charge_e": -0.36}], "angles_degrees": {"C–Se–O": [97]}, "centre's_charge_e": {"intrinsic": 0.43, "Bader": 0.58}, "dipole_moment_D": 1.48, "highest_filled_level_eV": -6.06, "orbital_gap_eV": 5.32, "zero_point_energy_kJ_per_mol": 400.3, "entropy_at_298_K_J_per_mol_K": 454, "strongest_harmonic_infrared_bands_[cm⁻¹,km/mol]": [[860, 186], [885, 225], [919, 241], [1271, 106], [3131, 43]], "atoms_Å": "Se 0.000 0.000 0.000; C 0.798 1.717 0.373; H 0.909 1.866 1.444; H 0.191 2.503 -0.071; H 1.781 1.700 -0.101; C -1.888 -2.113 2.280; Si -1.954 -0.249 2.266; C -0.742 0.441 3.509; C -3.679 0.370 2.598; O -1.608 0.326 0.733; H -2.153 -2.503 3.266; H -0.885 -2.471 2.038; H -2.585 -2.534 1.552; H -0.771 1.532 3.530; H -0.980 0.081 4.513; H 0.278 0.126 3.278; H -4.379 -0.014 1.853; H -3.715 1.460 2.564; H -4.024 0.049 3.584"}}, {"species": "SeMe", "name": "methylselenium", "formula": "CH3Se", "spin": "doublet", "⟨S²⟩_in_ωB97M-V": 0.753, "starts_relaxed": {"by the learned potential": 16, "by DFT, until clearly higher": 3}, "in_PBE0-D3(BJ)": {"bonds_to_the_centre": [{"ligand": "Me", "count": 1, "distances_Å": {"Se–C": 1.932}, "bond_order": 1.06, "relaxed_force_constant_N_per_m": 264, "ligand's_intrinsic_charge_e": -0.04}], "centre's_charge_e": {"intrinsic": 0.04, "Bader": 0.06}, "centre's_intrinsic_spin_population": 0.99, "dipole_moment_D": 1.49, "highest_filled_level_eV": -6.3, "orbital_gap_eV": 2.54, "zero_point_energy_kJ_per_mol": 92.3, "entropy_at_298_K_J_per_mol_K": 254, "strongest_harmonic_infrared_bands_[cm⁻¹,km/mol]": [[520, 29], [1366, 6], [1459, 12], [3056, 5], [3144, 7]], "atoms_Å": "Se 0.000 0.000 0.000; C -0.362 -0.458 -1.841; H -1.317 -0.046 -2.160; H 0.434 0.002 -2.432; H -0.327 -1.535 -1.984"}}, {"species": "OSiMe3", "name": "trimethylsiloxyl radical", "formula": "C3H9OSi", "smiles": "C[Si](C)(C)[O]", "spin": "doublet", "⟨S²⟩_in_ωB97M-V": 0.754}], "run_times": ["search over shapes, conformers and spins, with the learned potential OrbMol-v2, 3 runs (5 to 19 atoms): 17 to 80 s each on 4 vCPUs (AMD EPYC).", "PBE0-D3(BJ) relaxations and vibrations, in the DFT code (19 atoms): 172 s on 8 vCPUs (AMD EPYC).", "single points in four functionals, with PBE0's charges and bond orders, in the DFT code (19 atoms): 113 s on 8 vCPUs (AMD EPYC).", "PBE0-D3(BJ) relaxations and vibrations, in the DFT code, 2 runs (5 to 14 atoms): 65 to 79 s each on 4 vCPUs (AMD EPYC).", "single points in four functionals, with PBE0's charges and bond orders, in the DFT code, 2 runs (5 to 14 atoms): 34 to 90 s each on 4 vCPUs (AMD EPYC).", "CCSD(T) in a triple-zeta basis, and MP2 in a quadruple-zeta one, in the DFT code, 2 runs (14 to 19 atoms): 172 to 250 s each on 16 vCPUs (AMD EPYC).", "CCSD(T) in a triple-zeta basis, and MP2 in a quadruple-zeta one, in the DFT code (5 atoms): 53 s on 4 vCPUs (AMD EPYC).", "PBE0-D3(BJ) single points of the two unrelaxed fragments, in the DFT code (14 atoms): 14 s on 4 vCPUs (AMD EPYC)."]}